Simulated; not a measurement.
{"formula": "C6H4Ag2N2O5", "space_group": "P2_1/c", "property": "point defect", "of": {"defect": "Cl on O's site", "site": ["O", "4e", 0.1827, 0.5153, 0.2465]}, "method": {"name": "HSE06 supercell at one k-point, with the atoms held where r²SCAN+rVV10 left them after a search in PBEsol, and corrected for its size", "program": "VASP 6.6.1, with our DFT code for the band gap and the permittivities, and pydefect 0.10.1 for the correction"}, "notes": ["Charges from +1 to −1 were calculated, in a supercell of 228 atoms whose images lie 12.1 Å apart. There, at one mean-value k-point, away from Γ, VASP relaxed 13 defect structures with PBEsol, and then, with r²SCAN+rVV10, the best at each charge that the defect held. A relaxation stops, often at its first step in the second functional, once it is predicted to gain under 4 meV more in the first or 8 meV in the second, and that gain is counted. One that runs out of steps may have up to 50 meV left. The size correction (after Kumagai and Oba) uses a static permittivity taken as 5.9 to 6.5 by axis. In our DFT code's perturbation theory with r²SCAN a polar vibration is too near zero in frequency to fix the permittivity, and that vibration is taken as real and very soft. Of three sites it is on the one that is lowest at a charge of +1, by 0.62 and 0.75 eV in PBEsol. Its other charges were started only there, and on another site its levels may differ. Of the five sites that O has, only three were calculated.", "Only the nearest neighbours are listed, so longer bonds may be left out.", "The remaining notes are on the crystal's structure and ground state.", "r²SCAN+rVV10 puts Cu's and Ag's filled d levels too high, so such a compound's gap is typically 0.6 to 1.1 eV too narrow, and can close."], "caution": "Some of these results are doubtful; see the notes after them.", "structure": {"cell": {"a": 7.328, "b": 15.986, "c": 7.134, "beta": 113.2}, "sites": [["Ag", "4e", 0.0212, 0.1107, 0.4673], ["Ag", "4e", 0.2587, 0.604, 0.8402], ["C", "4e", 0.0412, 0.1891, 0.9873], ["C", "4e", 0.2276, 0.2194, 0.1588], ["C", "4e", 0.352, 0.0697, 0.2712], ["C", "4e", 0.3712, 0.1639, 0.285], ["C", "4e", 0.4225, 0.1697, 0.8276], ["C", "4e", 0.4347, 0.7247, 0.5473], ["O", "4e", 0.0121, 0.1112, 0.9759], ["O", "4e", 0.0681, 0.7423, 0.6337], ["O", "4e", 0.1827, 0.5153, 0.2465], ["O", "4e", 0.2732, 0.0374, 0.3819], ["O", "4e", 0.424, 0.0315, 0.1638], ["N", "4e", 0.255, 0.1981, 0.6834], ["N", "4e", 0.4616, 0.6927, 0.068], ["H", "4e", 0.1632, 0.5072, 0.372], ["H", "4e", 0.3259, 0.5241, 0.2868], ["H", "4e", 0.2993, 0.7031, 0.4263], ["H", "4e", 0.442, 0.1026, 0.8461]], "relaxed_in": "r²SCAN+rVV10", "starting_structure": "a measured one from the Crystallography Open Database"}, "values": {"host_band_gap_eV": 2.9, "stable_charges": [1, 0], "further_charges_may_be_stable": true, "transition_levels": [{"charges": "+1/0", "above_valence_band_eV": null, "below_conduction_band_eV": null}]}, "ground_state": {"method": "r²SCAN+rVV10", "program": "our DFT code", "energy_above_hull_meV_per_atom": 235, "magnetic_order": "none"}, "notes_on_the_results": {"notes": ["VASP then ran HSE06 on two of the defect's structures and on the perfect cell, with the atoms held. Those are the states that were stable in r²SCAN or might become so, and the hybrid hasn't tested any other charge. The valence-band top is the perfect cell's highest level, moved by r²SCAN's step from its k-point to the true top, and the gap of 2.9 eV is HSE06's by our DFT code.", "As the Fermi level rises through the gap, the defect's charge goes from +1 to 0. (+1/0) isn't settled: at a charge of 0, the search for a trapped electron found only one that has at most a quarter of its orbital on any one atom, and whose depth this method can't give. Such a carrier can still be a small polaron that one atom shares with its neighbours. By r²SCAN or r²SCAN+rVV10, with the self-interaction taken out, most that we examined had over two thirds of their orbital on seven atoms. It isn't known whether the defect can turn negative.", "Counting from the valence-band top, the study from r²SCAN+rVV10's energies, in the same gap, has (+1/0) not settled.", "At a charge of +1, it has 2 H at 1.92 to 2.01 Å, where O had 2 H at 0.98 Å, and lies 0.4 Å off the site, and 2 H atoms have moved 1.0 to 1.3 Å away from the defect's site.", "At a charge of −1 the extra electrons spread widely from each of the search's usual starting structures that settled in PBEsol, whose conduction band lies too low. A DX centre isn't ruled out.", "These further numbers aren't settled. By HSE06's own states, at +1 and 0, (+1/0) lies 1.29 eV inside the conduction band. The energy of an electron in a wide orbital depends on the cell. At its one k-point, the perfect crystal's lowest empty level lies 0.00 eV above the conduction-band bottom, and the electron gains up to 0.06 eV by exchange with itself.", "HSE06 often makes so wide a gap too narrow, by a few tenths of an eV or, in the widest, by over 2 eV, so levels may lie further from one edge or both than is given, and one just inside the true gap may be missed.", "The remaining notes are on the crystal's structure and ground state.", "Its volume ends 7% smaller than in the measured structure from which it began."], "on_the_method": {"known_error": "Twenty donors' levels were 0.13 eV from measured ones on average, but the eight deeper than 0.1 eV were 0.3 off and the worst 1.2."}}, "run_times": {"this_property": ["Our DFT code, r²SCAN single point, 2 runs (76 atoms): 12 s (16 k-points) and 37 s (60 k-points) on 16 vCPUs (AMD EPYC).", "Our DFT code, r²SCAN single point with band energies, 3 runs (76 atoms): from 24 s (24 k-points, bands at 4 k-points) to 32 s (16 k-points, bands at 49 k-points) on 16 vCPUs (AMD EPYC), summing to 81 s.", "Our DFT code, HSE06 single point with band energies (76 atoms, 12 k-points, bands at 2 k-points): 6.3 min on 32 vCPUs (AMD EPYC).", "Our DFT code, r²SCAN DFPT Γ-point phonons, permittivity and Born charges with their ground state (76 atoms, 20 k-points, further k-points of its own for the field's response): 24 min on 16 vCPUs (AMD EPYC).", "Our DFT code, r²SCAN DFPT Γ-point phonons with their ground state (76 atoms, 84 k-points): 37 min on 16 vCPUs (Intel Xeon).", "pydefect, finite-size charge corrections, 26 runs: 2 to 11 s each on 4 vCPUs, summing to 1.9 min.", "Its runs, timed or not, include those on the perfect crystal, and the semilocal search for the defect's structures."]}}